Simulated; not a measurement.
{"formula": "VWCrMn", "space_group": "F-43m", "property": "magnetic moments under pressure", "method": {"name": "r²SCAN, from cells of slightly less and more volume with the shape and atoms relaxed, at 0 K", "program": "dft", "known_error": "In our tests of r²SCAN on three strongly magnetic metals, the net moment's fall with pressure was within 12% of the measured one in two of them, but three times too small in YFe₂, and in 29 crystals whose d ln m/d ln V was 1 or more, another meta-GGA found no magnetic order in half, and typically differed by a factor of two in the rest."}, "notes": ["r²SCAN can give V, Cr or Mn moments that are too large, or that the real metal lacks, and may then make it far too soft. In one test, on ten metals in which a third or more of the atoms were of those elements and had at least 1 μB, three bulk moduli were 24 to 43% below the measured ones, and the rest within 18%.", "The values leave out spin–orbit coupling.", "The remaining notes are on the crystal's structure and ground state.", "r²SCAN puts the magnetic metals Cr, Fe and Co too low in energy beside many of their compounds, so one that has been made can seem unstable, most of all where that element is among its competing phases.", "r²SCAN can give a metal moments that are too large, or that the real one lacks, and can choose the wrong order."], "values": {"log_moment_slope_with_log_volume": 7.9, "hydrostatic_bulk_modulus_GPa": 192}, "structure": {"cell": {"a": 5.912}, "sites": [["V", "4a", 0, 0, 0], ["W", "4b", 0.5, 0.5, 0.5], ["Cr", "4c", 0.25, 0.25, 0.25], ["Mn", "4d", 0.75, 0.75, 0.75]], "relaxed_in": "r²SCAN", "starting_structure": "a calculated one from the Alexandria database"}, "ground_state": {"method": "r²SCAN", "program": "dft", "energy_above_hull_meV_per_atom": 137, "magnetic_order": "ferrimagnetic"}, "notes_on_the_results": {"notes": ["With 2% less and more volume (steps of 0.02 in ln V), and the shape and atoms relaxed, in the same magnetic order, the pressure changes by +4.12 and −3.57 GPa, which is a bulk modulus of 192 GPa.", "The integral of the spin density's size, which is 0.99 μB per atom, changes by −15.98% when squeezed and by +15.63% when stretched, so d ln m/d ln V is 7.90. The net moment changes by −0.020 and +0.013 μB per formula unit."]}, "run_times": {"this_property": ["r²SCAN relaxation in a fixed cell, 3 runs (4 atoms, 16×16×16 k-mesh, spin-polarised, 1 step): 6 to 10 s each on 16 vCPUs, summing to 23 s."]}}